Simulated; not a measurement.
{"formula": "TiNb2Au", "space_group": "P4mm", "property": "orbital make-up of the electronic states", "method": {"name": "r²SCAN, with Löwdin's projections of the states", "program": "our DFT code", "known_error": "In our tests on 61 crystals, our DFT code and VASP agreed within 0.05 eV on a centre and 1 point on a share nine times in ten, but another choice of orbitals often changes a share by 10 to 60% of itself, and typically moves a centre by 0.1 eV, or by 0.3 for an early metal's d and 0.7 for a metal's p."}, "notes": ["Our DFT code projects the states on free atoms' orbitals, made orthogonal by Löwdin's method, and our own script averages over energy, so counts and shares are approximate.", "A shell's centre is the mean energy of the middle 80% of its filled states, over all its element's atoms, and its marks are the means around their 10% and 90% points. Its count includes its share of the bonds, so a formally empty shell has one too.", "Energies are from the Fermi level, and states are counted down to −12 eV, or −17 for Ti 3d and Nb 4d. A shell may have gaps between its marks, so its centre is a mean and needn't be a level. Weight in a distant band can pull a mark far out, and the centre too.", "Densities of states are of both spins, and are converged to about 5%, except beside narrow peaks and in dips. Those at the Fermi level are averaged over about 0.1 eV, so beside a steep edge they take in its tail.", "The rest of the states lies in shells that aren't named, such as most elements' outer s, or in no orbital, as between the atoms. Most metals' empty p shells aren't projected on, so their neighbours' counts and shares take in part of that weight.", "These states are calculated without spin–orbit coupling, which would split Au 5d."], "caution": "The crystal's structure or ground state is in some doubt; see the notes after the results.", "values": {"filled_shells": {"Ti 3d": {"electrons_per_atom": 2.8, "centre_eV": -1.43, "lower_mark_eV": -4.5, "upper_mark_eV": -0.3}, "Nb 4d": {"electrons_per_atom": 4.4, "centre_eV": -1.77, "lower_mark_eV": -4.3, "upper_mark_eV": -0.4}, "Au 5d": {"electrons_per_atom": 9.5, "centre_eV": -5.35, "lower_mark_eV": -6.0, "upper_mark_eV": -3.7}}, "states_at_the_fermi_level_per_eV_per_atom": 0.89, "mean_states_per_eV_per_atom_in_ranges_from_the_fermi_level": {"−1.5 to 0 eV": 1.1, "−0.3 to 0 eV": 0.91, "0 to 0.3 eV": 0.89, "0 to 1.5 eV": 0.87}, "shares_at_the_fermi_level_percent": {"Nb 4d": 48, "Ti 3d": 30, "Au 5d": 5, "the rest": 16}, "states_at_the_fermi_level_per_eV_per_atom_of_its_element": {"Ti 3d": 1.09, "Nb 4d": 0.86, "Au 5d": 0.17}}, "structure": {"cell": {"a": 3.343, "c": 6.248}, "sites": [["Ti", "1a", 0, 0, 0], ["Nb", "1a", 0, 0, 0.4779], ["Nb", "1b", 0.5, 0.5, 0.2427], ["Au", "1b", 0.5, 0.5, 0.751]], "relaxed_in": "r²SCAN", "starting_structure": "a calculated one from the Alexandria database"}, "ground_state": {"method": "r²SCAN", "program": "our DFT code", "energy_above_hull_meV_per_atom": 67, "magnetic_order": "none"}, "notes_on_the_results": {"notes": ["Within 1.5 eV of the Fermi level the density of states, per eV and atom and averaged over about 0.1 eV, is highest (1.53) at −0.95 eV. It stays above half of that from −2.08 to +0.68 eV, which reaches beyond those 1.5 eV. Within 1.5 eV of the Fermi level it is lowest (0.45) at +0.85 eV.", "The remaining notes are on the crystal's structure and ground state.", "Another structure of this formula, one from our own calculations in space group Ama2, lies 67 meV per atom below the crystal."]}, "run_times": {"this_property": ["Our DFT code, r²SCAN single point with density of states (4 atoms, 726 k-points, 4,400-point k-mesh for the density of states): 46 s on 4 vCPUs (AMD EPYC)."]}}